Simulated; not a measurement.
{"formula": "CuCl2", "space_group": "C2/m", "property": "relaxed structure and ground state", "method": {"name": "PBE", "program": "dft", "in_general": "The crystal is relaxed with density functional theory in a plane-wave PAW code, using PBE, a GGA functional, with spin. DFT starts from a learned potential's guess (PET-MAD or PET-OMat) where that lies near the starting structure, and from the starting structure too where the guess goes far. A few collinear magnetic orders are tried wherever a moment survives, and the relaxation keeps the starting symmetry unless such an order lowers it. All this is at 0 K, for perfectly ordered crystals, without zero-point energy, spin–orbit coupling, a Hubbard U or long-range dispersion forces."}, "caution": "Some of these results are doubtful; see the notes after them.", "structure": {"cell": {"a": 7.898, "b": 3.3, "c": 7.907, "beta": 124.54}, "sites": [["Cu", "2a", 0, 0, 0], ["Cl", "4i", 0.2842, 0, 0.7904]], "relaxed_in": "PBE", "starting_structure": "a measured one from the Crystallography Open Database", "before_relaxation": {"space_group": "C2/m", "cell": {"a": 6.904, "b": 3.299, "c": 6.635, "beta": 119.5}, "sites": [["Cu", "2a", 0, 0, 0], ["Cl", "4i", 0.2754, 0, 0.7706]]}}, "values": {"volume_Å3_per_atom": 28.3, "density_g_per_cm3": 2.63, "formation_energy_eV_per_atom": -0.562, "band_gap_eV": 0.68, "least_direct_gap_eV": 0.7, "magnetic_order": "antiferromagnetic", "net_spin_moment_μB_per_formula_unit": 0.0, "largest_atomic_spin_moment_μB": 0.48}, "measured": ["Measured at an unlisted temperature: a = 6.904 Å, b = 3.299 Å, c = 6.635 Å and β = 119.50° (Burns and Hawthorne, American Mineralogist 78, 187, 1993; COD 9001506). The relaxed volume is 29.1% larger. In the measured cell, the relaxed fractional coordinates put every atom within 0.12 Å of its measured place."], "notes_on_the_results": {"notes": ["Relaxed CuCl₂: space group C2/m, 3 atoms in the primitive cell, 28.30 Å³ per atom, 2.63 g/cm³", "Neighbours: Cu has 4 Cl at 2.27 Å [CuCl₄ square, angles 87 to 93°]. Cl has 2 Cu at 2.27 Å (93° apart). The shortest Cu–Cu distance is 3.30 Å.", "The strongest bonds, judged by their lengths, form chains, and the shortest contact between those is Cu–Cl at 3.46 Å.", "Formation energy: −0.562 eV per atom, from fcc Cu (space group Fm-3m) and Cl₂ molecules.", "Magnetism: antiferromagnetic, with no net moment. Spins are opposed in half of the Cu–Cu pairs at 3.30 Å and in 3/4 at 4.28 Å. The moments within atomic spheres, whose radii are about 0.4 of each atom's shortest bond and so grow with it, are Cu ±0.48; Cl ±0.17 and 0.00 μB.", "This is the lowest state found from 19 collinear starts. On one structure close to the final one, rougher runs with fewer k-points give the states these energies in meV per Cu, by the share of Cu–Cu pairs that are opposed: this order (half at 3.30 Å, 3/4 at 4.28 Å and 1/4 at 6.74 Å), −29; none at 3.30 Å, none at 4.28 Å and all at 6.74 Å, −2.2; none at 3.30 Å, all at 4.28 Å and none at 6.74 Å, −2.1; parallel, 0; all at 3.30 Å, half at 4.28 Å and half at 6.74 Å, +10.5. With each relaxed and with the full k-points, this state lies 28 meV per Cu below parallel spins. The list leaves out further states, from +0.1 up.", "By our own fit to the orders' energies, the couplings compete. So a non-collinear order, which this search leaves out, is likely to be lower.", "This order strains the crystal by up to 1.3% and shifts atoms by up to 0.04 Å, which is averaged out in the structure above.", "Band gap (PBE): 0.68 eV, indirect. The least direct gap is 0.70 eV. That is in the zone of the magnetic cell, which is 4 times as large as the crystal's primitive cell and folds its bands."], "on_the_method": {"caveats": ["Its layers, chains or molecules are all but unbound in this functional, so its volume probably depends on where the relaxation stopped."]}}, "run_times": {"this_calculation": ["PBE single point, 29 runs: from 4 s (3 atoms, 192 k-points, spin-polarised, light settings) to 14 s (6 atoms, 120 k-points, spin-polarised, light settings) on 4 vCPUs, summing to 3.6 min.", "PBE single point (12 atoms, 72 k-points, spin-polarised, light settings): 5 s on 16 vCPUs (AMD EPYC).", "PBE relaxation, 3 runs (3 atoms, spin-polarised): from 8 s (240 k-points, 2 steps) to 28 s (648 k-points, 10 steps) on 4 vCPUs (AMD EPYC), summing to 51 s.", "PBE relaxation, 3 runs (spin-polarised): from 13 s (12 atoms, 120 k-points, 2 steps) to 15 s (6 atoms, 288 k-points, 9 steps) on 16 vCPUs, summing to 43 s.", "PBE single point with band energies, 3 runs (12 atoms, 120 k-points, spin-polarised): from 9 s (bands at 30 k-points) to 17 s (bands at 240 k-points) on 16 vCPUs (AMD EPYC), summing to 41 s.", "Together these used 42 vCPU-minutes."]}}